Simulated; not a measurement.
{"formula": "Sr3Al2MoO9", "space_group": "P-3m1", "property": "Seebeck coefficient against doping and temperature", "of": {"carriers": "electrons"}, "method": {"name": "Boltzmann equation at a constant relaxation time, on HSE06's bands with spin–orbit coupling, as our own script fitted them to its levels and r²SCAN's", "program": "The DFT code and BoltzTraP2 26.3.1", "known_error": "In our only tests with gaps over 1 eV in r²SCAN, on three oxides and TiCoSb, whose gaps reach 2.2 eV, it fell short of all 14 measured coefficients, typically by a third."}, "notes": ["BoltzTraP2 interpolated the bands from 188 k-points that symmetry leaves distinct, and misses further points near the edges by about 1 meV.", "Each mass is that of one parabolic band with as many electrons and the same conductivity or Seebeck coefficient.", "The values without an axis are for grains of all orientations side by side.", "While one sign of carrier conducts, the coefficient depends on how the relaxation time changes with energy, and not on its length. The second set of values has scattering in proportion to the density of states, which in doped crystals missed measurements by more, nearly always falling short, and sometimes had the wrong sign.", "Doping only moves the Fermi level in the static crystal's bands, which is crude at 10²¹ per cm³. Phonon drag and polarons are left out, and whether the crystal can be so doped or so heated isn't calculated.", "The remaining notes are on the crystal's structure and ground state.", "The gap in r²SCAN is typically 20 to 30% too narrow, by our tests."], "caution": "Some of these results are doubtful; see the notes after them.", "values": {"net_doping_per_cm3": [1e+18, 1e+19, 1e+20, 1e+21], "seebeck_coefficient_microvolt_per_K": {"300 K": [-652, -458, -286, -140], "600 K": [-781, -583, -386, -197], "900 K": [-820, -622, -423, -227]}, "seebeck_coefficient_with_scattering_by_density_of_states_microvolt_per_K": {"300 K": [-484, -289, -117, -60], "600 K": [-651, -453, -263, -120], "900 K": [-739, -541, -346, -173]}, "seebeck_coefficient_by_axis_microvolt_per_K": {"a": {"300 K": [-654, -460, -288, -144], "600 K": [-786, -588, -392, -202], "900 K": [-826, -627, -429, -232]}, "c": {"300 K": [-644, -449, -276, -123], "600 K": [-752, -554, -357, -164], "900 K": [-784, -585, -387, -188]}}, "conductivity_over_relaxation_time_1e18_per_ohm_m_s": {"300 K": [0.019, 0.19, 1.8, 16], "600 K": [0.015, 0.15, 1.5, 14], "900 K": [0.012, 0.12, 1.2, 12]}, "conductivity_over_relaxation_time_by_axis_1e18_per_ohm_m_s": {"a": {"300 K": [0.023, 0.23, 2.2, 20], "600 K": [0.019, 0.19, 1.9, 18], "900 K": [0.016, 0.16, 1.6, 15]}, "c": {"300 K": [0.01, 0.1, 0.97, 8.3], "600 K": [0.0069, 0.069, 0.68, 6.0], "900 K": [0.005, 0.05, 0.49, 4.4]}}, "fermi_level_above_the_conduction_band_bottom_eV": {"300 K": [-0.11, -0.05, 0.02, 0.1], "600 K": [-0.31, -0.19, -0.07, 0.06], "900 K": [-0.54, -0.36, -0.18, 0.01]}, "conductivity_mass_in_electron_masses": {"300 K": [1.5, 1.5, 1.6, 1.7], "600 K": [1.9, 1.9, 1.9, 2.1], "900 K": [2.3, 2.3, 2.3, 2.4]}, "seebeck_mass_in_electron_masses": {"300 K": [3.4, 3.5, 4.2, 5.6], "600 K": [4.6, 4.6, 4.7, 4.7], "900 K": [4.2, 4.2, 4.2, 4.0]}, "highest_power_factor_over_relaxation_time_1e10_W_per_m_K2_s": {"300 K": 32, "600 K": 53, "900 K": 60}, "doping_at_that_power_factor_per_cm3": {"300 K": 9e+20, "600 K": 1e+21, "900 K": 1e+21}, "seebeck_coefficient_at_that_power_factor_microvolt_per_K": {"300 K": -146, "600 K": -197, "900 K": -227}, "gap_of_these_bands_eV": 2.61}, "structure": {"cell": {"a": 5.422, "c": 6.67}, "sites": [["Sr", "1a", 0, 0, 0], ["Sr", "2d", "1/3", "2/3", 0.3167], ["Al", "2d", "1/3", "2/3", 0.8526], ["Mo", "1b", 0, 0, 0.5], ["O", "3e", 0.5, 0, 0], ["O", "6i", 0.167, 0.833, 0.6651]], "relaxed_in": "r²SCAN", "starting_structure": "a calculated one from the Alexandria database"}, "ground_state": {"method": "r²SCAN", "program": "dft", "energy_above_hull_meV_per_atom": 2, "magnetic_order": "none"}, "notes_on_the_results": {"notes": ["The bands are r²SCAN's, corrected by a fit to HSE06's own levels at 51 k-points. Near the edges the fit misses a point that is left out of it by about 1 meV, on average.", "The bands have a gap of 2.61 eV, against a gap of 1.66 eV in r²SCAN with spin–orbit coupling.", "Within 0.3 eV of their bottom, the conduction bands have minima at Γ (one valley), at L (3 valleys, 0.08 eV higher), at Γ (one valley, 0.12 eV higher) and at Γ (one valley, 0.22 eV higher). Valleys with a barrier of under 15 meV between them count as one.", "The highest power factor is sought among the dopings of 10¹⁷ to 10²¹ per cm³ that give the coefficient the carriers' own sign, and leave the Fermi level within 0.5 eV of the gap. At 600 and 900 K it is still rising at one of those limits."]}, "run_times": {"this_property": ["r²SCAN+SOC single point with band energies, 4 runs (15 atoms, 72 k-points): from 9 s (bands at 6 k-points) to 19 s (bands at 91 k-points) on 16 vCPUs (AMD EPYC), summing to 59 s.", "Gaussian-process model of a hybrid's correction to the bands, 3 runs: 2 s each on 4 vCPUs (AMD EPYC), summing to 6 s.", "HSE06+SOC single point with band energies, 2 runs (15 atoms, 18 k-points, light settings): 83 s (bands at 20 k-points) and 3.1 min (bands at 25 k-points) on 16 vCPUs.", "BoltzTraP2, band interpolation and Boltzmann transport (15 atoms, 9 bands, 188 irreducible k-points): 4 s on 4 vCPUs (Intel Xeon).", "BoltzTraP2, band interpolation and search for valleys (15 atoms, 9 bands, 188 irreducible k-points): 2 s on 4 vCPUs (Intel Xeon).", "Together these used 89 vCPU-minutes."]}}